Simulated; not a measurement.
{"formula": "Li4MnNb2WO12", "space_group": "P1", "property": "electric field gradients and quadrupole couplings", "method": {"name": "r²SCAN+U (U = 1.7 eV on Mn and 3 eV on W)", "program": "dft", "known_error": "In our tests on 74 crystals, none a known magnet or with a U, 83 quadrupole couplings lay typically 10% from the measured ones, but small ones can be far off, and in four salts with nearly degenerate d orbitals Fe's Mössbauer splittings were mostly 1.6 to 3 times too large."}, "notes": ["The gradients are for atoms at rest. Vzz is the tensor's principal value of largest size. A coupling is the size of eQVzz/h, for the isotope's tabulated quadrupole moment Q (Stone, IAEA, INDC(NDS)-0833, 2021). A site's number counts its element's sites in the structure's order.", "Spin–orbit coupling is left out, which can move the gradients at and beside W. In our tests it moved some heavy elements' by next to nothing, and Bi's in Bi₂Se₃ by over half.", "We haven't compared a gradient at W with measurement, so the known error doesn't cover it.", "The gradients are those of the magnetic state, whose order, uneven filling of the orbitals or slight distortion can give a site a gradient or an asymmetry that the structure's symmetry forbids. Where it makes a site's atoms differ, the largest is given. An NQR line leaves out the hyperfine field of that order, which would split it.", "The remaining notes are on the crystal's structure and ground state.", "In our tests on oxides, the gap in r²SCAN with a U missed measured ones by 0.5 eV on average, and was about as often too wide as too narrow.", "r²SCAN+U can choose the wrong magnetic order, or give one to a crystal that really has none."], "caution": "Some of these results are doubtful; see the notes after them.", "structure": {"cell": {"a": 5.058, "b": 5.403, "c": 7.388, "alpha": 95.08, "beta": 90.04, "gamma": 90.44}, "sites": [["Li", "1a", 0, 0, 0], ["Li", "1a", 0.0057, 0.9917, 0.4639], ["Li", "1a", 0.4979, 0.5412, -0.0106], ["Li", "1a", 0.5077, 0.6668, 0.3862], ["Mn", "1a", 0.0022, 0.598, 0.1856], ["Nb", "1a", -0.0005, 0.5566, 0.6846], ["Nb", "1a", 0.5112, 0.1131, 0.2063], ["W", "1a", 0.5069, 0.0752, 0.7044], ["O", "1a", 0.1166, 0.6081, 0.9345], ["O", "1a", 0.1998, 0.8983, 0.2422], ["O", "1a", 0.1881, 0.2691, 0.6188], ["O", "1a", 0.31, 0.416, 0.2355], ["O", "1a", 0.3173, 0.7936, 0.6205], ["O", "1a", 0.37, 0.099, 0.9322], ["O", "1a", 0.6306, 0.0969, 0.4495], ["O", "1a", 0.6705, 0.4084, 0.7497], ["O", "1a", 0.7064, 0.7954, 0.1307], ["O", "1a", 0.8098, 0.2999, 0.123], ["O", "1a", 0.8118, 0.919, 0.7509], ["O", "1a", 0.8891, 0.6153, 0.4342]], "relaxed_in": "r²SCAN+U (U = 1.7 eV on Mn and 3 eV on W)", "starting_structure": "a calculated one from the Materials Project"}, "values": {"sites": {"Li1": {"Vzz_1e21_V_per_m2": 0.061, "asymmetry": 0.93, "isotope": "7Li", "quadrupole_coupling_size_MHz": 0.059, "highest_NQR_line_MHz": 0.033}, "Li2": {"Vzz_1e21_V_per_m2": 0.117, "asymmetry": 0.59, "isotope": "7Li", "quadrupole_coupling_size_MHz": 0.113, "highest_NQR_line_MHz": 0.06}, "Li3": {"Vzz_1e21_V_per_m2": 0.151, "asymmetry": 0.8, "isotope": "7Li", "quadrupole_coupling_size_MHz": 0.146, "highest_NQR_line_MHz": 0.081}, "Li4": {"Vzz_1e21_V_per_m2": 0.167, "asymmetry": 0.85, "isotope": "7Li", "quadrupole_coupling_size_MHz": 0.162, "highest_NQR_line_MHz": 0.09}, "Mn": {"Vzz_1e21_V_per_m2": 1.73, "asymmetry": 0.14, "isotope": "55Mn", "quadrupole_coupling_size_MHz": 13.8, "highest_NQR_line_MHz": 4.12}, "Nb1": {"Vzz_1e21_V_per_m2": -9.03, "asymmetry": 0.11, "Vzz_axis": "at 84° to its shortest bond (to O)", "isotope": "93Nb", "quadrupole_coupling_size_MHz": 69.9, "highest_NQR_line_MHz": 11.6}, "Nb2": {"Vzz_1e21_V_per_m2": 8.86, "asymmetry": 0.52, "Vzz_axis": "at 28° to its shortest bond (to O)", "isotope": "93Nb", "quadrupole_coupling_size_MHz": 68.6, "highest_NQR_line_MHz": 11.2}, "W": {"Vzz_1e21_V_per_m2": 9.43, "asymmetry": 0.69}, "O1": {"Vzz_1e21_V_per_m2": 6.97, "asymmetry": 0.32, "isotope": "17O", "quadrupole_coupling_size_MHz": 4.32, "highest_NQR_line_MHz": 1.27}, "O2": {"Vzz_1e21_V_per_m2": 6.57, "asymmetry": 0.26, "isotope": "17O", "quadrupole_coupling_size_MHz": 4.07, "highest_NQR_line_MHz": 1.2}, "O3": {"Vzz_1e21_V_per_m2": 2.72, "asymmetry": 0.74, "isotope": "17O", "quadrupole_coupling_size_MHz": 1.68, "highest_NQR_line_MHz": 0.465}, "O4": {"Vzz_1e21_V_per_m2": 5.96, "asymmetry": 0.36, "isotope": "17O", "quadrupole_coupling_size_MHz": 3.69, "highest_NQR_line_MHz": 1.08}, "O5": {"Vzz_1e21_V_per_m2": 3.02, "asymmetry": 0.64, "isotope": "17O", "quadrupole_coupling_size_MHz": 1.87, "highest_NQR_line_MHz": 0.526}, "O6": {"Vzz_1e21_V_per_m2": 2.11, "asymmetry": 0.7, "isotope": "17O", "quadrupole_coupling_size_MHz": 1.31, "highest_NQR_line_MHz": 0.363}, "O7": {"Vzz_1e21_V_per_m2": 2.95, "asymmetry": 0.06, "isotope": "17O", "quadrupole_coupling_size_MHz": 1.83, "highest_NQR_line_MHz": 0.548}, "O8": {"Vzz_1e21_V_per_m2": 3.52, "asymmetry": 0.2, "isotope": "17O", "quadrupole_coupling_size_MHz": 2.18, "highest_NQR_line_MHz": 0.648}, "O9": {"Vzz_1e21_V_per_m2": 7.83, "asymmetry": 0.12, "isotope": "17O", "quadrupole_coupling_size_MHz": 4.84, "highest_NQR_line_MHz": 1.45}, "O10": {"Vzz_1e21_V_per_m2": 7.09, "asymmetry": 0.18, "isotope": "17O", "quadrupole_coupling_size_MHz": 4.39, "highest_NQR_line_MHz": 1.31}, "O11": {"Vzz_1e21_V_per_m2": 1.88, "asymmetry": 0.28, "isotope": "17O", "quadrupole_coupling_size_MHz": 1.16, "highest_NQR_line_MHz": 0.343}, "O12": {"Vzz_1e21_V_per_m2": 7.78, "asymmetry": 0.29, "isotope": "17O", "quadrupole_coupling_size_MHz": 4.81, "highest_NQR_line_MHz": 1.42}}}, "ground_state": {"method": "r²SCAN+U", "program": "dft", "energy_above_hull_meV_per_atom": 43, "magnetic_order": "antiferromagnetic"}, "notes_on_the_results": {"notes": ["By Löwdin's projections, Nb1's d orbitals hold 3.02 electrons, and dxy + dx²−y² − (dxz + dyz)/2 − dz² is −0.06, with z along the axis of Vzz; Nb2's d orbitals hold 3.08 electrons, and dxy + dx²−y² − (dxz + dyz)/2 − dz² is +0.08, with z along the axis of Vzz. These counts move charge from anions to cations, so they compare only between sites with like neighbours, and to about 0.03 electron. A positive imbalance makes Vzz more positive, but uneven p orbitals, which aren't counted, often outweigh it.", "Where the asymmetry is near 1, Vzz's sign and axis say little.", "The remaining notes are on the crystal's structure and ground state.", "The crystal's relaxation moved far from the starting structure."]}, "run_times": {"this_property": ["r²SCAN+U single point with electric field gradients (40 atoms, 96 k-points, spin-polarised): 4.9 min on 16 vCPUs (Intel Xeon).", "r²SCAN+U single point (40 atoms, 96 k-points, spin-polarised): 90 s on 16 vCPUs (AMD EPYC).", "Together these used 1.7 vCPU-hours."]}}